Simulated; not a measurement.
{"formula": "Sr8La", "space_group": "I4/mmm", "property": "relaxed structure and formation energy", "method": {"name": "r²SCAN", "program": "dft", "known_error": "On alloys and other crystals with few anions or none in our tests, it missed measured formation enthalpies by 0.05 eV per atom and volumes by 1.5% on average. Its competing phases and elements may have used any of our builds. Put on one zero, their energies agreed within 0.13 meV per atom in nine of ten, but about one magnetic run in fifty ended in another state."}, "notes": ["A learned potential took the relaxation's first steps, and DFT finished it. No distortion of lower symmetry was looked for, except any that an order of spins or orbitals brings, so the crystal may be unstable against one.", "The hull is built from a list of measured and predicted phases of these elements, in the same method. Most of those were relaxed by a learned potential and then loosely by DFT, which in a few left the potential's cell as it was.", "The states at the Fermi level are averaged over about 0.1 eV.", "A label such as Sr1 counts that element's sites, in the structure's order.", "Our list of phases has no other structure of this formula, so none was compared.", "r²SCAN can give a metal moments that are too large, or that the real one lacks, and can choose the wrong order."], "structure": {"cell": {"a": 12.559, "c": 6.208}, "sites": [["Sr", "8h", 0.3388, 0.3388, 0], ["Sr", "8i", 0.3272, 0, 0], ["La", "2a", 0, 0, 0]], "relaxed_in": "r²SCAN", "before_relaxation": {"source": "a calculated one from the Alexandria database", "space_group": "I4/mmm", "cell": {"a": 12.412, "c": 6.058}, "sites": [["Sr", "8h", 0.338, 0.338, 0], ["Sr", "8i", 0.3285, 0, 0], ["La", "2a", 0, 0, 0]]}}, "values": {"formation_energy_eV_per_atom": 0.052, "energy_above_hull_meV_per_atom": 52, "cohesive_energy_eV_per_atom": 1.98, "band_gap_eV": 0.0, "states_at_fermi_level_per_eV_per_atom": 0.92, "unenhanced_sommerfeld_coefficient_mJ_per_K2_per_mol_of_atoms": 2.16, "density_g_per_cm3": 2.85, "volume_Å3_per_atom": 54.4, "magnetic_order": "ferromagnetic", "kind_of_order_is_decided_in_this_method": true, "net_moment_μB_per_formula_unit": 0.64, "dimensions_of_bonding": 3, "is_polar": false, "nearest_neighbours_Å": {"Sr–Sr": 4.05, "Sr–La": 4.11}, "neighbours": {"Sr1": "10 Sr at 4.05 to 4.43 Å and 2 La at 4.22 Å [cuboctahedron]", "Sr2": "1 La at 4.11 Å and 11 Sr at 4.25 to 4.36 Å [cuboctahedron]", "La": "12 Sr (4 at 4.11 and 8 at 4.22 Å) [cuboctahedron]"}, "lowest_mixture_of_other_formulas": [{"formula": "Sr", "share_of_atoms": 0.889}, {"formula": "La", "share_of_atoms": 0.111}], "energy_above_that_mixture_meV_per_atom": 52}, "notes_on_the_results": {"notes": ["The formation energy is relative to fcc Sr (ferromagnetic in r²SCAN, unlike the real metal; the moments lower that metal by about 8 meV per Sr atom) and double hcp La."]}, "run_times": {"relaxation_and_ground_state": ["The learned potential PET-MAD, first guess at the structure, which DFT may not use (9 atoms): 16 s on 4 vCPUs (AMD EPYC).", "r²SCAN single point, 3 runs (9 atoms): from 23 s (160 k-points, light settings) to 2.1 min (160 k-points, spin-polarised, light settings) on 4 vCPUs (Intel Xeon), summing to 3.4 min.", "r²SCAN single point, 5 runs (spin-polarised, light settings): from 22 s (9 atoms, 192 k-points) to 3.0 min (36 atoms, 40 k-points) on 16 vCPUs (Intel Xeon), summing to 7.4 min.", "r²SCAN relaxation, 4 runs (spin-polarised): from 21 s (9 atoms, 180 k-points, 4 steps) to 67 s (18 atoms, 54 k-points, 5 steps) on 16 vCPUs, summing to 2.8 min.", "r²SCAN single point with band energies (9 atoms, 180 k-points, bands at 82 k-points, spin-polarised): 89 s on 16 vCPUs (Intel Xeon).", "Together these used 3.4 vCPU-hours."]}}